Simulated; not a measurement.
{"formula": "Hf4Fe3Cu", "space_group": "P4/mmm", "property": "orbital make-up of the electronic states", "method": {"name": "r²SCAN, with Löwdin's projections of the states", "program": "our DFT code", "known_error": "In our tests on 61 crystals, our DFT code and VASP agreed within 0.05 eV on a centre and 1 point on a share nine times in ten, but another choice of orbitals often changes a share by 10 to 60% of itself, and typically moves a centre by 0.1 eV, or by 0.3 for an early metal's d and 0.7 for a metal's p."}, "notes": ["Our DFT code projects the states on free atoms' orbitals, made orthogonal by Löwdin's method, and our own script averages over energy, so counts and shares are approximate.", "A shell's centre is the mean energy of the middle 80% of its filled states, over all its element's atoms, and its marks are the means around their 10% and 90% points. Its count includes its share of the bonds, so a formally empty shell has one too.", "Energies are from the Fermi level, and states are counted down to −12 eV, or −17 for Hf 5d. A shell may have gaps between its marks, so its centre is a mean and needn't be a level. Weight in a distant band can pull a mark far out, and the centre too.", "Densities of states are of both spins, and are converged to about 5%, except beside narrow peaks and in dips. Those at the Fermi level are averaged over about 0.1 eV, so beside a steep edge they take in its tail.", "The rest of the states lies in shells that aren't named, such as most elements' outer s, or in no orbital, as between the atoms. Most metals' empty p shells aren't projected on, so their neighbours' counts and shares take in part of that weight.", "These states are calculated without spin–orbit coupling, which would split Hf 5d.", "The remaining notes are on the crystal's structure and ground state.", "r²SCAN puts the magnetic metals Cr, Fe and Co too low in energy beside many of their compounds, so one that has been made can seem unstable, most of all where that element is among its competing phases.", "r²SCAN can give a metal moments that are too large, or that the real one lacks, and can choose the wrong order."], "caution": "The crystal's structure or ground state is in some doubt; see the notes after the results.", "structure": {"cell": {"a": 3.167, "c": 12.668}, "sites": [["Hf", "2g", 0, 0, 0.1223], ["Hf", "2g", 0, 0, 0.3668], ["Fe", "1c", 0.5, 0.5, 0], ["Fe", "2h", 0.5, 0.5, 0.2484], ["Cu", "1d", 0.5, 0.5, 0.5]], "relaxed_in": "r²SCAN", "starting_structure": "a calculated one from the Alexandria database"}, "values": {"filled_shells": {"Hf 5d": {"electrons_per_atom": 3.2, "centre_eV": -2.3, "lower_mark_eV": -4.3, "upper_mark_eV": -0.6}, "Fe 3d": {"electrons_per_atom": 6.9, "centre_eV": -1.61, "lower_mark_eV": -3.1, "upper_mark_eV": -0.6}, "Cu 3d": {"electrons_per_atom": 9.6, "centre_eV": -3.5, "lower_mark_eV": -4.2, "upper_mark_eV": -2.5}}, "states_at_the_fermi_level_per_eV_per_atom": 0.55, "mean_states_per_eV_per_atom_in_ranges_from_the_fermi_level": {"−1.5 to 0 eV": 1.32, "−0.3 to 0 eV": 0.7, "0 to 0.3 eV": 0.52, "0 to 1.5 eV": 0.62}, "shares_at_the_fermi_level_percent": {"Hf 5d": 48, "Fe 3d": 28, "Cu 3d": 4, "the rest": 20}, "states_at_the_fermi_level_per_eV_per_atom_of_its_element": {"Hf 5d": 0.53, "Fe 3d": 0.41, "Cu 3d": 0.18}}, "ground_state": {"method": "r²SCAN", "program": "our DFT code", "energy_above_hull_meV_per_atom": 71, "magnetic_order": "ferrimagnetic", "kind_of_order_is_decided_in_this_method": false}, "notes_on_the_results": {"notes": ["Within 1.5 eV of the Fermi level the density of states, per eV and atom and averaged over about 0.1 eV, is highest (2.05) at −1.30 eV. It stays above half of that from −2.48 to −0.48 eV, which reaches beyond those 1.5 eV. Within 1.5 eV of the Fermi level it is lowest (0.48) at the upper end of that range.", "The remaining notes are on the crystal's structure and ground state.", "The magnetic order is undecided, since the lowest states are too close to rank with confidence."]}, "run_times": {"this_property": ["Our DFT code, r²SCAN single point with density of states (8 atoms, 363 k-points, 2,646-point k-mesh for the density of states, spin-polarised): 51 s on 16 vCPUs (AMD EPYC)."]}}